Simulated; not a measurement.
{"formula": "VWCr2", "space_group": "P4/mmm", "property": "orbital make-up of the electronic states", "method": {"name": "r²SCAN, with Löwdin's projections of the states", "program": "our DFT code", "known_error": "In our tests on 61 crystals, our DFT code and VASP agreed within 0.05 eV on a centre and 1 point on a share nine times in ten, but another choice of orbitals often changes a share by 10 to 60% of itself, and typically moves a centre by 0.1 eV, or by 0.3 for an early metal's d and 0.7 for a metal's p."}, "notes": ["Our DFT code projects the states on free atoms' orbitals, made orthogonal by Löwdin's method, and our own script averages over energy, so counts and shares are approximate.", "A shell's centre is the mean energy of the middle 80% of its filled states, over all its element's atoms, and its marks are the means around their 10% and 90% points. Its count includes its share of the bonds, so a formally empty shell has one too.", "Energies are from the Fermi level, and states are counted down to −17 eV. A shell may have gaps between its marks, so its centre is a mean and needn't be a level. Weight in a distant band can pull a mark far out, and the centre too.", "Densities of states are of both spins, and are converged to about 5%, except beside narrow peaks and in dips. Those at the Fermi level are averaged over about 0.1 eV, so beside a steep edge they take in its tail.", "The rest of the states lies in shells that aren't named, such as most elements' outer s, or in no orbital, as between the atoms. Most metals' empty p shells aren't projected on, so their neighbours' counts and shares take in part of that weight.", "These states are calculated without spin–orbit coupling, which would split W 5d.", "The remaining notes are on the crystal's structure and ground state.", "r²SCAN puts the magnetic metals Cr, Fe and Co too low in energy beside many of their compounds, so one that has been made can seem unstable, most of all where that element is among its competing phases.", "r²SCAN can give a metal moments that are too large, or that the real one lacks, and can choose the wrong order."], "values": {"filled_shells": {"V 3d": {"electrons_per_atom": 3.8, "centre_eV": -1.6, "lower_mark_eV": -3.5, "upper_mark_eV": -0.4}, "W 5d": {"electrons_per_atom": 5.0, "centre_eV": -2.64, "lower_mark_eV": -4.2, "upper_mark_eV": -0.9}, "Cr 3d": {"electrons_per_atom": 5.2, "centre_eV": -1.76, "lower_mark_eV": -3.7, "upper_mark_eV": -0.5}}, "states_at_the_fermi_level_per_eV_per_atom": 0.5, "mean_states_per_eV_per_atom_in_ranges_from_the_fermi_level": {"−1.5 to 0 eV": 1.45, "−0.3 to 0 eV": 0.9, "0 to 0.3 eV": 0.37, "0 to 1.5 eV": 0.47}, "shares_at_the_fermi_level_percent": {"Cr 3d": 42, "V 3d": 27, "W 5d": 13, "the rest": 19}, "states_at_the_fermi_level_per_eV_per_atom_of_its_element": {"V 3d": 0.54, "W 5d": 0.25, "Cr 3d": 0.42}}, "structure": {"cell": {"a": 4.209, "c": 2.982}, "sites": [["V", "1a", 0, 0, 0], ["W", "1c", 0.5, 0.5, 0], ["Cr", "2e", 0, 0.5, 0.5]], "relaxed_in": "r²SCAN", "starting_structure": "a calculated one from the Alexandria database"}, "ground_state": {"method": "r²SCAN", "program": "our DFT code", "energy_above_hull_meV_per_atom": 100, "magnetic_order": "ferrimagnetic"}, "notes_on_the_results": {"notes": ["Within 1.5 eV of the Fermi level the density of states, per eV and atom and averaged over about 0.1 eV, is highest (1.93) at −0.80 eV. It stays above half of that from −2.58 to −0.18 eV, which reaches beyond those 1.5 eV. Within 1.5 eV of the Fermi level it is lowest (0.31) at +0.40 eV."]}, "run_times": {"this_property": ["Our DFT code, r²SCAN single point with density of states (4 atoms, 972 k-points, 5,632-point k-mesh for the density of states, spin-polarised): 48 s on 4 vCPUs (AMD EPYC)."]}}